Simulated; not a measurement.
{"formula": "Th3Si2", "space_group": "P4/mbm", "property": "surface energy and work function", "of": {"face": "(1 1 0)", "termination": "half a plane of Th, with Th at 0.77 Å beneath it as cut"}, "method": {"name": "r²SCAN on a slab", "program": "dft", "known_error": "In our r²SCAN tests, work functions were 0.2 eV too low on average and up to 0.7 (37 faces of 16 crystals), and five elements' mean surface energies within 21% of measurement; compounds' are untested."}, "notes": ["The surface stress is rough: in our test on one face of a metal, it went from 0.8 to 1.9 N/m with the mesh and the thickness.", "The cut leaves half of one plane on each side, and a face that ends in a whole plane can have very different values.", "The cut breaks 17.3 Th–Si (3.10 to 3.17 Å) and 17.3 Th–Th (3.56 Å) bonds per nm², for the two new faces together.", "The slab is bare and stoichiometric. A learned potential (PET-OMat) chose its cut and starting positions, from which r²SCAN relaxed it. A reconstruction may have been missed, and no other thickness was tried.", "The values leave out spin–orbit coupling."], "values": {"surface_energy_J_per_m2": 1.54, "work_function_eV": 2.96, "tensile_surface_stress_averaged_over_directions_N_per_m": 1.6, "outer_atoms_move_out_from_slab_middle_A": {"Th": -0.21}}, "structure": {"cell": {"a": 7.856, "c": 4.167}, "sites": [["Th", "2a", 0, 0, 0], ["Th", "4h", 0.1807, 0.6807, 0.5], ["Si", "4g", 0.3877, 0.8877, 0]], "relaxed_in": "r²SCAN", "starting_structure": "a calculated one from the Materials Project", "slab": {"atoms": 30, "thickness_A": 16.7, "surface_cell": {"a": 4.17, "b": 11.11, "gamma": 90.0}}}, "ground_state": {"method": "r²SCAN", "program": "dft", "energy_above_hull_meV_per_atom": 0, "magnetic_order": "none"}, "notes_on_the_results": {"notes": ["Another cut of this face gives 1.5 J/m², as the mean of its two sides."]}, "run_times": {"this_property": ["The learned potential PET-OMat, first guess at the structure, which DFT may not use (10 atoms): 8 s on 4 vCPUs (AMD EPYC).", "The learned potential PET-OMat, screening and relaxations of candidate slabs, 3 runs (at most 112 atoms): from 35 s (1 face) to 2.5 min (11 faces) on 16 vCPUs (AMD EPYC), summing to 3.8 min.", "r²SCAN relaxation in a fixed cell (40 atoms, 20 k-points, cell with vacuum, 5 steps): 5 s on one H100 GPU.", "r²SCAN single point, 4 runs: from 32 s (10 atoms, 780 k-points) to 2.8 min (40 atoms, 35 k-points, cell with vacuum) on 4 vCPUs, summing to 5.0 min.", "r²SCAN relaxation in a fixed cell, 4 runs (cell with vacuum, 5 steps): from 32 s (20 atoms, 45 k-points) to 70 s (30 atoms, 36 k-points) on 16 vCPUs (AMD EPYC), summing to 3.7 min.", "r²SCAN single point, 5 runs: from 26 s (20 atoms, 468 k-points) to 58 s (40 atoms, 52 k-points, cell with vacuum) on 16 vCPUs (AMD EPYC), summing to 3.7 min.", "Together these used 3.3 vCPU-hours and 5 s of an H100.", "These runs were for 5 cuts of its faces together."]}}